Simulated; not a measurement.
{"formula": "Mo2Ni3Pt4", "space_group": "C2/m", "property": "relaxed structure and formation energy", "method": {"name": "r²SCAN", "program": "dft", "known_error": "On alloys and other crystals with few anions or none in our tests, it missed measured formation enthalpies by 0.05 eV per atom and volumes by 1.5% on average. Its competing phases and elements may have used any of our builds. Put on one zero, their energies agreed within 0.13 meV per atom in nine of ten, but about one magnetic run in fifty ended in another state."}, "notes": ["A learned potential took the relaxation's first steps, and DFT finished it. No distortion of lower symmetry was looked for, except any that an order of spins or orbitals brings, so the crystal may be unstable against one.", "The values with spin–orbit coupling rest on a further run, with no atom moved. All the others leave it out.", "The hull is built from a list of measured and predicted phases of these elements, in the same method. Most of those were relaxed by a learned potential and then loosely by DFT, which in a few left the potential's cell as it was.", "In our tests the cohesive energies of 22 transition metals missed by 0.4 eV per atom on average, and a compound carries its elements' errors in proportion.", "The states at the Fermi level are averaged over about 0.1 eV.", "A label such as Ni1 counts that element's sites, in the structure's order.", "The formation energy is relative to bcc Mo, ferromagnetic fcc Ni and fcc Pt.", "Our list of phases has no other structure of this formula, so none was compared."], "structure": {"cell": {"a": 8.618, "b": 3.786, "c": 7.99, "beta": 109.41}, "sites": [["Mo", "4i", 0.3258, 0, 0.765], ["Ni", "2a", 0, 0, 0], ["Ni", "4i", 0.3272, 0, 0.445], ["Pt", "4i", 0.0103, 0, 0.3358], ["Pt", "4i", 0.3361, 0, 0.1102]], "relaxed_in": "r²SCAN", "before_relaxation": {"source": "a calculated one from the Alexandria database", "space_group": "C2/m", "cell": {"a": 8.686, "b": 3.822, "c": 8.069, "beta": 109.28}, "sites": [["Mo", "4i", 0.3267, 0, 0.7658], ["Ni", "2a", 0, 0, 0], ["Ni", "4i", 0.3272, 0, 0.4448], ["Pt", "4i", 0.0097, 0, 0.3355], ["Pt", "4i", 0.3358, 0, 0.1102]]}}, "values": {"formation_energy_eV_per_atom": -0.244, "energy_above_hull_meV_per_atom": 14, "cohesive_energy_eV_per_atom": 5.57, "band_gap_eV": 0.0, "states_at_fermi_level_per_eV_per_atom": 0.57, "unenhanced_sommerfeld_coefficient_mJ_per_K2_per_mol_of_atoms": 1.35, "density_g_per_cm3": 15.51, "volume_Å3_per_atom": 13.66, "magnetic_order": "none", "formation_energy_with_spin_orbit_eV_per_atom": -0.239, "band_gap_with_spin_orbit_eV": 0.0, "states_at_fermi_level_with_spin_orbit_per_eV_per_atom": 0.58, "dimensions_of_bonding": 3, "is_polar": false, "nearest_neighbours_Å": {"Mo–Ni": 2.56, "Ni–Pt": 2.58, "Pt–Pt": 2.67}, "neighbours": {"Mo": "5 Ni (1 at 2.56, 2 at 2.58 and 2 at 2.74 Å) and 7 Pt at 2.64 to 2.75 Å [cuboctahedron]", "Ni1": "8 Pt (2 at 2.66, 4 at 2.68 and 2 at 2.73 Å) and 4 Mo at 2.74 Å [cuboctahedron]", "Ni2": "3 Mo (1 at 2.56 and 2 at 2.58 Å), 6 Pt at 2.58 to 2.78 Å and 3 Ni (2 at 2.63 and 1 at 2.81 Å) [cuboctahedron]", "Pt1": "6 Ni at 2.58 to 2.78 Å, 3 Mo (2 at 2.64 and 1 at 2.74 Å) and 3 Pt (1 at 2.69 and 2 at 2.70 Å) [cuboctahedron]", "Pt2": "4 Pt (2 at 2.67 and 2 at 2.70 Å), 4 Ni (2 at 2.68, 1 at 2.70 and 1 at 2.73 Å) and 4 Mo (3 at 2.73 and 1 at 2.75 Å) [cuboctahedron]"}, "shortest_distances_of_other_pairs_Å": {"Mo–Mo": 3.79}, "lowest_mixture_of_other_formulas": [{"formula": "MoPt2", "space_group": "Immm", "share_of_atoms": 0.667, "formation_energy_eV_per_atom": -0.387, "structure_is_from": "the Materials Project"}, {"formula": "Ni", "share_of_atoms": 0.333}], "energy_above_that_mixture_meV_per_atom": 14}, "notes_on_the_results": {"notes": ["No lower state came from starting with parallel or opposed spins."]}, "run_times": {"relaxation_and_ground_state": ["The learned potential PET-OMat, first guess at the structure, which DFT may not use (9 atoms): 10 s on 4 vCPUs (AMD EPYC).", "r²SCAN single point, 2 runs (9 atoms): 13 s (72 k-points, spin-polarised) and 14 s (384 k-points, light settings) on 4 vCPUs (AMD EPYC).", "r²SCAN single point, 8 runs: from 10 s (9 atoms, 675 k-points) to 30 s (18 atoms, 192 k-points, spin-polarised, light settings) on 16 vCPUs (AMD EPYC), summing to 2.5 min.", "r²SCAN relaxation (9 atoms, 320 k-points, 5 steps): 11 s on 16 vCPUs (Intel Xeon).", "r²SCAN single point with band energies (9 atoms, 384 k-points, bands at 467 k-points): 17 s on 16 vCPUs (AMD EPYC).", "r²SCAN single point with density of states (9 atoms, 144 k-points, 1,152-point k-mesh for the density of states): 12 s on 16 vCPUs (AMD EPYC).", "r²SCAN+SOC single point with density of states (9 atoms, 144 k-points, 1,152-point k-mesh for the density of states): 40 s on 16 vCPUs (AMD EPYC).", "Together these used 64 vCPU-minutes."]}}